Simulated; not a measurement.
{"formula": "InAl3P4", "space_group": "P-43m", "property": "core-level shift in X-ray photoemission", "of": {"line": "Al 2p", "reference": "aluminium, in space group 225"}, "method": {"name": "r²SCAN without spin–orbit coupling, with a core electron taken out of one atom in a supercell of 32 atoms, and the valence electrons relaxed (ΔSCF). Our own script subtracts the reference crystal's result", "program": "VASP 6.6.1, with our DFT code and pydefect 0.10.1 for a charged supercell's images", "known_error": "In our tests on 31 lines of mostly covalent crystals with a gap and no oxygen or halogen, it missed the measured shifts by 0.3 eV on average, usually too high, and by about 0.9 in diamond, AlN and ZnS, while in ionic oxides most shifts were about 1 eV too high."}, "notes": ["The hole leaves the supercell charged. The screening part includes a correction of +0.30 eV for its periodic images, with the electrons' permittivity of 7.8 that our DFT code gives in r²SCAN.", "Counted from the valence band's top, as the known error's measurements of such crystals are too, a shift tells as much of that top as of the atom's charge. Counted from the Fermi level, as most spectra are, the line would lie higher by up to that top's real distance from the conduction band. The top is r²SCAN's, whose error differs between kinds of state, so a small shift between two crystals with unlike tops may be the functional's.", "A positive shift is a higher binding energy than the reference's. The initial-state part is from the level's depth in the ground state, and the screening part is positive where the hole is screened less well than in the reference. Satellites, vibrations and surfaces are left out.", "The level's depth is from the crystal's own cell, and the screening part from two runs of the supercell with the same settings, with the hole and without. There the hole's atom is a species of its own, and the others may have softer PAW files.", "The reference was calculated at its measured structure.", "The remaining notes are on the crystal's structure and ground state.", "The gap in r²SCAN is typically 20 to 30% too narrow, by our tests."], "structure": {"cell": {"a": 5.58}, "sites": [["In", "1a", 0, 0, 0], ["Al", "3c", 0, 0.5, 0.5], ["P", "4e", 0.261, 0.261, 0.261]], "relaxed_in": "r²SCAN", "starting_structure": "an ordered model of a disordered alloy, made by putting other elements into a structure from the Materials Project or the Crystallography Open Database and relaxing it with the learned potential PET-OMat"}, "values": {"binding_energy_from_the_valence_band_top_eV": 72.53, "binding_energy_shift_eV": -0.17, "initial_state_part_eV": -0.96, "screening_part_eV": 0.8, "counted_from": "the valence band's top", "reference_counted_from": "the Fermi level"}, "ground_state": {"method": "r²SCAN", "program": "our DFT code", "energy_above_hull_meV_per_atom": 12, "magnetic_order": "none"}, "run_times": {"this_property": ["Our DFT code, r²SCAN DFPT permittivity and Born charges with their ground state (8 atoms, 108 k-points, further k-points of its own for the field's response): 14 s on 4 vCPUs (AMD EPYC).", "pydefect, image-charge correction: 2 s on 4 vCPUs (AMD EPYC).", "Its runs, timed or not, include those on its reference."]}}